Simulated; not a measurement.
{"formula": "CaMnSn2Br8", "space_group": "P2/m", "property": "refractive index and optical absorption", "method": {"name": "r²SCAN+U+rVV10 by independent particles, moved to HSE06's gap, without excitons, local fields, phonons or spin–orbit coupling", "program": "dft", "known_error": "We have no test on magnets, and in our tests on 54 other crystals with direct gaps over 1.2 eV, it missed the refractive index measured below the gap by 3% on average."}, "notes": ["In a magnet one shift for all transitions is crude, and those within an ion's own shell, which colour many such crystals, are missing.", "Spin–orbit coupling, which is left out, narrows the band gap by an estimated 0.08 eV, and may move the onsets by as much.", "The onsets share the error of HSE06's gap. We have no test on such magnets, and in our tests on 44 magnetic insulators of 3d metals HSE06 missed the measured gap by 0.7 eV on average.", "The remaining notes are on the crystal's structure and ground state.", "In our tests on five chlorides and bromides, the gap in r²SCAN with a U was up to 1.5 eV too narrow.", "r²SCAN+U+rVV10 can choose the wrong magnetic order, or give one to a crystal that really has none."], "structure": {"cell": {"a": 6.514, "b": 8.42, "c": 6.931, "beta": 90.32}, "sites": [["Ca", "1a", 0, 0, 0], ["Mn", "1b", 0, 0.5, 0], ["Sn", "2l", 0.5, 0.2584, 0.5], ["Br", "2m", 0.2447, 0, 0.6551], ["Br", "2n", 0.2263, 0.5, 0.6733], ["Br", "4o", 0.2387, 0.2652, 0.1444]], "relaxed_in": "r²SCAN+U+rVV10 (U = 1.7 eV on Mn)", "starting_structure": "a calculated one from the Alexandria database"}, "values": {"refractive_index_at_long_wavelengths": 2.14, "electronic_permittivity": 4.6, "refractive_index_at_589_nm": 2.26, "refractive_index_at_589_nm_by_polarisation": {"along b": 2.25, "at 35° from a": 2.26, "at 35° from c": 2.28}, "birefringence_at_long_wavelengths": 0.007, "birefringence_at_589_nm": 0.028, "abbe_number": 12, "onset_of_direct_absorption_at_1_per_μm_eV": 3.42, "onset_above_band_gap_eV": 0.16, "onset_of_direct_absorption_at_10_per_μm_eV": 3.78, "direct_absorption_at_589_nm_per_μm": 0, "efficiency_of_an_ideal_solar_cell_0.5_μm_thick_by_direct_absorption_percent": 1.6}, "ground_state": {"method": "r²SCAN+U+rVV10", "program": "dft", "energy_above_hull_meV_per_atom": 52, "magnetic_order": "antiferromagnetic"}, "notes_on_the_results": {"notes": ["Every transition is moved up by 0.46 eV, which makes the least direct gap 3.26 eV, as in HSE06. That is also its band gap.", "The transition across r²SCAN+U+rVV10's least direct gap is forbidden or nearly so: its Kane energy 2|p|²/m is under 0.01 eV. The first transition at that point whose mean Kane energy is 1 eV or more lies 0.56 eV higher.", "Some polarisation reaches 1 per μm at 3.39 eV, and at 3.63 eV all of them do, a spread of 0.24 eV. The first polarisation lies at 31° from c and the last at 26° from a, 85° apart.", "Up to 10 eV, the mean ε₂, smoothed by 0.1 eV, has peaks of 5.3 at 4.1 eV and 6.6 at 5.5 eV."]}, "run_times": {"this_property": ["HSE06 single point with band energies (24 atoms, 12 k-points, bands at 6 k-points, spin-polarised): 63 s on 32 vCPUs (Intel Xeon).", "PBEsol+U single point (24 atoms, 5 k-points, spin-polarised): 18 s on 4 vCPUs (Intel Xeon).", "HSE06 single point (24 atoms, 12 k-points, spin-polarised): 33 s on 32 vCPUs (Intel Xeon).", "r²SCAN+U+rVV10 single point with independent-particle optics (24 atoms, 54 k-points, 261 bands, k·p interpolation between the k-points, spin-polarised): 2.2 min on 16 vCPUs (Intel Xeon).", "r²SCAN+U+rVV10 single point with independent-particle optics (24 atoms, 54 k-points, 1 k-point for the optics, 74 empty bands, spin-polarised): 32 s on 16 vCPUs (AMD EPYC).", "Together these used 96 vCPU-minutes."]}}